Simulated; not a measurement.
{"formula": "Rh2Ir7", "space_group": "P-31m", "property": "relaxed structure and formation energy", "method": {"name": "r²SCAN", "program": "dft", "known_error": "On alloys and other crystals with few anions or none in our tests, it missed measured formation enthalpies by 0.05 eV per atom and volumes by 1.5% on average. Its competing phases and elements may have used any of our builds. Put on one zero, their energies agreed within 0.13 meV per atom in nine of ten, but about one magnetic run in fifty ended in another state."}, "notes": ["A learned potential took the relaxation's first steps, and DFT finished it. No distortion of lower symmetry was looked for, except any that an order of spins or orbitals brings, so the crystal may be unstable against one.", "The values with spin–orbit coupling rest on a further run, with no atom moved. All the others leave it out.", "The hull is built from a list of measured and predicted phases of these elements, in the same method. Most of those were relaxed by a learned potential and then loosely by DFT, which in a few left the potential's cell as it was.", "In our tests the cohesive energies of 22 transition metals missed by 0.4 eV per atom on average, and a compound carries its elements' errors in proportion.", "The states at the Fermi level are averaged over about 0.1 eV.", "A label such as Ir1 counts that element's sites, in the structure's order.", "The formation energy is relative to fcc Rh and fcc Ir.", "Our list of phases has no other structure of this formula, so none was compared."], "values": {"formation_energy_eV_per_atom": -0.017, "energy_above_hull_meV_per_atom": 3, "cohesive_energy_eV_per_atom": 6.77, "band_gap_eV": 0.0, "states_at_fermi_level_per_eV_per_atom": 0.9, "unenhanced_sommerfeld_coefficient_mJ_per_K2_per_mol_of_atoms": 2.13, "density_g_per_cm3": 20.31, "volume_Å3_per_atom": 14.09, "magnetic_order": "none", "formation_energy_with_spin_orbit_eV_per_atom": -0.024, "band_gap_with_spin_orbit_eV": 0.0, "states_at_fermi_level_with_spin_orbit_per_eV_per_atom": 0.92, "dimensions_of_bonding": 3, "is_polar": false, "nearest_neighbours_Å": {"Ir–Ir": 2.7, "Rh–Ir": 2.71}, "neighbours": {"Rh": "9 Ir at 2.71 Å and 3 Rh at 2.71 Å [cuboctahedron]", "Ir1": "6 Ir at 2.71 Å and 6 Rh at 2.71 Å [cuboctahedron]", "Ir2": "10 Ir (2 at 2.70, 3 at 2.71 and 5 at 2.72 Å) and 2 Rh at 2.71 Å [cuboctahedron]"}, "lowest_mixture_of_other_formulas": [{"formula": "RhIr2", "space_group": "Immm", "share_of_atoms": 0.5, "formation_energy_eV_per_atom": -0.027, "structure_is_from": "Alexandria"}, {"formula": "RhIr8", "space_group": "I4/mmm", "share_of_atoms": 0.5, "formation_energy_eV_per_atom": -0.012, "structure_is_from": "Alexandria"}], "energy_above_that_mixture_meV_per_atom": 3}, "structure": {"cell": {"a": 4.695, "c": 6.644}, "sites": [["Rh", "2c", "1/3", "2/3", 0], ["Ir", "1a", 0, 0, 0], ["Ir", "6k", 0.3319, 0, 0.3336]], "relaxed_in": "r²SCAN", "before_relaxation": {"source": "a calculated one from the Alexandria database", "space_group": "P-31m", "cell": {"a": 4.733, "c": 6.701}, "sites": [["Rh", "2c", "1/3", "2/3", 0], ["Ir", "1a", 0, 0, 0], ["Ir", "6k", 0.3319, 0, 0.3339]]}}, "notes_on_the_results": {"notes": ["The relaxed crystal is itself among the listed phases, one from Alexandria.", "No lower state came from starting with parallel or opposed spins."]}, "run_times": {"relaxation_and_ground_state": ["The learned potential PET-MAD, first guess at the structure, which DFT may not use (9 atoms): 14 s on 4 vCPUs (AMD EPYC).", "r²SCAN single point, 12 runs (9 atoms): from 14 s (81 k-points, spin-polarised) to 28 s (294 k-points, spin-polarised, light settings) on 4 vCPUs (Intel Xeon), summing to 4.3 min.", "r²SCAN single point, 5 runs (spin-polarised, light settings): from 5 s (18 atoms, 147 k-points) to 12 s (9 atoms, 294 k-points) on 16 vCPUs (AMD EPYC), summing to 41 s.", "r²SCAN relaxation, 2 runs (9 atoms): 5 s (384 k-points, 5 steps) and 6 s (648 k-points, 3 steps) on 16 vCPUs (AMD EPYC).", "r²SCAN single point with band energies (9 atoms, 384 k-points, bands at 185 k-points): 6 s on 16 vCPUs (AMD EPYC).", "r²SCAN single point with density of states (9 atoms, 180 k-points, 1,440-point k-mesh for the density of states): 20 s on 4 vCPUs (Intel Xeon).", "r²SCAN+SOC single point with density of states (9 atoms, 180 k-points, 1,440-point k-mesh for the density of states): 12 s on 16 vCPUs (AMD EPYC).", "Together these used 38 vCPU-minutes."]}}